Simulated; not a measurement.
{"formula": "Li4Co5SnO12", "space_group": "C2/m", "property": "electric field gradients and quadrupole couplings", "method": {"name": "r²SCAN+U (U = 2.3 eV on Co)", "program": "dft", "known_error": "In our tests on 74 crystals, none a known magnet or with a U, 83 quadrupole couplings lay typically 10% from the measured ones, but small ones can be far off, and in four salts with nearly degenerate d orbitals Fe's Mössbauer splittings were mostly 1.6 to 3 times too large."}, "notes": ["The gradients are for atoms at rest. Vzz is the tensor's principal value of largest size. A coupling is the size of eQVzz/h, for the isotope's tabulated quadrupole moment Q (Stone, IAEA, INDC(NDS)-0833, 2021). A site's number counts its element's sites in the structure's order.", "Spin–orbit coupling is left out, which can move the gradients at and beside Sn. In our tests it moved some heavy elements' by next to nothing, and Bi's in Bi₂Se₃ by over half.", "The gradients are those of the magnetic state, whose order, uneven filling of the orbitals or slight distortion can give a site a gradient or an asymmetry that the structure's symmetry forbids. Where it makes a site's atoms differ, the largest is given. An NQR line leaves out the hyperfine field of that order, which would split it.", "The remaining notes are on the crystal's structure and ground state.", "In our tests on oxides, the gap in r²SCAN with a U missed measured ones by 0.5 eV on average, and was about as often too wide as too narrow.", "r²SCAN+U can choose the wrong magnetic order, or give one to a crystal that really has none."], "caution": "Some of these results are doubtful; see the notes after them.", "structure": {"cell": {"a": 4.94, "b": 8.56, "c": 9.795, "beta": 99.63}, "sites": [["Li", "8j", 0.0855, 0.1665, 0.7569], ["Co", "2a", 0, 0, 0], ["Co", "4g", 0, 0.3343, 0], ["Co", "4h", 0, 0.1667, 0.5], ["Sn", "2d", 0, 0.5, 0.5], ["O", "4i", 0.108, 0, 0.3905], ["O", "4i", 0.289, 0, 0.8986], ["O", "8j", 0.1414, 0.3221, 0.3902], ["O", "8j", 0.1945, 0.1679, 0.1007]], "relaxed_in": "r²SCAN+U (U = 2.3 eV on Co)", "starting_structure": "a calculated one from the Materials Project"}, "values": {"sites": {"Li": {"Vzz_1e21_V_per_m2": 0.057, "asymmetry": 0.28, "isotope": "7Li", "quadrupole_coupling_size_MHz": 0.055, "highest_NQR_line_MHz": 0.028}, "Co1": {"Vzz_1e21_V_per_m2": 14.0, "asymmetry": 0.18, "Vzz_axis": "at 62° to its shortest bond (to O)", "isotope": "59Co", "quadrupole_coupling_size_MHz": 142, "highest_NQR_line_MHz": 30.4}, "Co2": {"Vzz_1e21_V_per_m2": 2.04, "asymmetry": 0.4, "Vzz_axis": "towards a neighbouring O", "isotope": "59Co", "quadrupole_coupling_size_MHz": 20.7, "highest_NQR_line_MHz": 4.37}, "Co3": {"Vzz_1e21_V_per_m2": 0.26, "asymmetry": 0.08, "Vzz_axis": "at 53° to its shortest bond (to O)", "isotope": "59Co", "quadrupole_coupling_size_MHz": 2.66, "highest_NQR_line_MHz": 0.569}, "Sn": {"Vzz_1e21_V_per_m2": 5.93, "asymmetry": 0.03}, "O1": {"Vzz_1e21_V_per_m2": 2.76, "asymmetry": 0.55, "isotope": "17O", "quadrupole_coupling_size_MHz": 1.71, "highest_NQR_line_MHz": 0.487}, "O2": {"Vzz_1e21_V_per_m2": 3.87, "asymmetry": 0.52, "isotope": "17O", "quadrupole_coupling_size_MHz": 2.39, "highest_NQR_line_MHz": 0.686}, "O3": {"Vzz_1e21_V_per_m2": 2.7, "asymmetry": 0.51, "isotope": "17O", "quadrupole_coupling_size_MHz": 1.67, "highest_NQR_line_MHz": 0.479}, "O4": {"Vzz_1e21_V_per_m2": 3.97, "asymmetry": 0.99, "isotope": "17O", "quadrupole_coupling_size_MHz": 2.46, "highest_NQR_line_MHz": 0.651}}}, "ground_state": {"method": "r²SCAN+U", "program": "dft", "energy_above_hull_meV_per_atom": 59, "magnetic_order": "antiferromagnetic"}, "notes_on_the_results": {"notes": ["By Löwdin's projections, Co1's d orbitals hold 7.08 electrons, and dxy + dx²−y² − (dxz + dyz)/2 − dz² is +0.37, with z along the axis of Vzz; Co2's d orbitals hold 7.27 electrons, and dxy + dx²−y² − (dxz + dyz)/2 − dz² is +0.07, with z along the axis of Vzz; Co3's d orbitals hold 7.32 electrons, and dxy + dx²−y² − (dxz + dyz)/2 − dz² is −0.03, with z along the axis of Vzz. These counts move charge from anions to cations, so they compare only between sites with like neighbours, and to about 0.03 electron. A positive imbalance makes Vzz more positive, but uneven p orbitals, which aren't counted, often outweigh it.", "Where the asymmetry is near 1, Vzz's sign and axis say little.", "The remaining notes are on the crystal's structure and ground state.", "The electrons with a U may settle in several states, and this is the lowest that a search found in this cell."]}, "run_times": {"this_property": ["r²SCAN+U single point with electric field gradients (44 atoms, 120 k-points, spin-polarised): 4.5 min on 16 vCPUs (Intel Xeon).", "r²SCAN+U single point (44 atoms, 120 k-points, spin-polarised): 3.9 min on 16 vCPUs (Intel Xeon).", "Together these used 2.2 vCPU-hours."]}}